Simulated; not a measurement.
{"formula": "CaPb2UO6", "space_group": "P2_1/c", "property": "effective masses", "method": {"name": "r²SCAN without spin–orbit coupling or phonons, as the bare bands' conductivity masses, averaged over each edge's carriers at 300 K", "program": "The DFT code and BoltzTraP2 26.3.1"}, "notes": ["A carrier's mass is the harmonic mean over directions.", "The distance to the next band is the least at one k-point, among the states within 0.1 eV of the edge.", "A density-of-states mass gives the effective density of states at 300 K, and can lie under the conductivity mass where a band isn't parabolic.", "Values are capped at 50 mₑ. A heavier mass is only rough, and the interpolation's noise can make it far too light.", "In reality an actinide's 5f bands are much changed by spin–orbit coupling and by correlation, which are left out, so the figures for any edge that is made of them are only a rough guide.", "Coordinates of k are in the reciprocal axes of the conventional cell.", "The remaining notes are on the crystal's structure and ground state.", "Where empty 5f levels set the gap, that in r²SCAN can be far narrower than a hybrid functional's, and we haven't tested it against measurement.", "With spin–orbit coupling a gap in r²SCAN is usually too narrow, so it needn't be nearer the real one than the gap without."], "caution": "Some of these results are doubtful; see the notes after them.", "values": {"electron_mass_mₑ": 27, "electron_masses_by_direction_mₑ": {"at 21° from [101]": 20, "along b": 23, "at 15° from [10−1]": "over 50"}, "electron_density_of_states_mass_mₑ": 23, "effective_density_of_conduction_states_at_300_K_per_cm3": 2.8e+21, "conduction_bottom_at": "near k = (0, 0.24, 0)", "distance_to_the_next_conduction_band_eV": 0.0, "hole_mass_mₑ": 1.3, "hole_masses_by_direction_mₑ": {"at 8° from c": 1.0, "at 8° from the normal to the bc plane": 1.2, "along b": 1.6}, "hole_density_of_states_mass_mₑ": 2.1, "effective_density_of_valence_states_at_300_K_per_cm3": 7.4e+19, "valence_top_at": "Γ", "distance_to_the_next_valence_band_eV": 0.0}, "structure": {"cell": {"a": 5.872, "b": 6.17, "c": 10.459, "beta": 123.87}, "sites": [["Ca", "2a", 0, 0, 0], ["Pb", "4e", 0.2437, 0.0493, 0.731], ["U", "2d", 0.5, 0, 0.5], ["O", "4e", 0.1674, 0.1692, 0.4771], ["O", "4e", 0.279, 0.727, 0.4518], ["O", "4e", 0.355, 0.0441, 0.2601]], "relaxed_in": "r²SCAN", "starting_structure": "a calculated one from the Materials Project"}, "ground_state": {"method": "r²SCAN", "program": "dft", "energy_above_hull_meV_per_atom": 61, "magnetic_order": "none"}, "notes_on_the_results": {"notes": ["The conduction band comes within 0.02 eV of its bottom at Γ too.", "Electrons, whose edge lies at a point near k = (0, 0.24, 0): 19.6 mₑ at 21° from [101], 23.4 along b and 57 at 15° from [10−1], with a harmonic mean of 27.0. Their band comes within 0.02 eV of that edge at Γ, where the gap counts as direct. Their density-of-states mass, with all bands and valleys, is 23.3 mₑ. At the edge's own wavevector, the next band lies 0.12 eV higher. Among the states within 0.1 eV of the edge, that vertical distance falls to zero.", "With spin–orbit coupling the valence top is at the zone-boundary point k = (0.5, 0.5, −0.5), so the holes' masses may differ from these."], "on_the_method": {"known_error": "We have no test on bands as narrow as its electrons', whose masses depend strongly on the functional, and whose real carriers often hop as small polarons."}}, "run_times": {"this_property": ["r²SCAN single point with band energies, 6 runs (20 atoms, 36 k-points): from 8 s (bands at 28 k-points) to 49 s (bands at 320 k-points) on 16 vCPUs (AMD EPYC), summing to 2.7 min.", "BoltzTraP2, band interpolation and Boltzmann transport (20 atoms, 6 bands, 593 irreducible k-points): 30 s on 4 vCPUs (Intel Xeon).", "Together these used 46 vCPU-minutes."]}}